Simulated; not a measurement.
{"material": "P-3m1 Zr₅Te₆(10-11) on Fm-3m Pd(100)", "family": "joints between two conductors", "design": {"substrate": "Pd", "film": "Zr5Te6", "fit": 1}, "method": "One abrupt interface between two stoichiometric slabs in vacuum, at 0 K, with the film strained to the substrate. Indices are on the axes of each space group's standard setting. Each crystal was relaxed beforehand in r²SCAN+rVV10 in VASP. The learned potential PET-MAD ranked its faces and endings, and with D3 chose the arrangement, and but for magnetic metals and some other magnets set the film's thinning and inner displacements and each slab's far face, which DFT holds as they are. r²SCAN+rVV10 in our DFT code (PAW, 480 eV, dipole correction) relaxed up to 6 Å on each side of the interface, and the same atoms of each slab alone, for up to three pairs of endings. The values are those of the pair with the highest work of separation less the cost of its two cuts, which is the potential's less what the bare slabs gain in DFT.", "check_against_measurements": {"summary": "The works were compared with published values for 30 pairs. The 6 pairs of solid elements, whose values rest on estimated surface energies, were 0.27 J/m² off (root mean square), but the 24 of a metal on a carbide, nitride or boride, mostly measured as liquid drops and then raised by 28% (the median by which the solid metals' calculated surface energies exceed their liquids' measured surface tensions), were 1.3 J/m² too high on average, and their differences hardly beat predicting none (1.15 against 1.26 J/m²). The work functions of 41 faces, nearly all of elements, were 0.31 eV off, and 0.11 eV too low on average. Works between other compounds, and the distance, are unchecked. About a fifth of the library was added after this comparison: most of its magnets, ordered alloys and semimetals, every crystal of over 24 atoms, and those with Pr, Nd or a noble gas.", "properties": {"work of separation": {"bar": "missed, with an error in a change of 1.18 J/m², against a bar of 0.45 and 1.44 for predicting no change", "least_change_taken_as_resolved": "1.45 J/m²"}, "contact potential": {"bar": "missed, with an error in a change of 0.41 eV, against a bar of 0.30 and 0.82 for predicting no change", "least_change_taken_as_resolved": "0.45 eV"}}}, "warnings": ["Only those faces of Zr₅Te₆ that have small cells were tried, so it may have one of lower energy.", "Nothing tests how far the two crystals would react in time, or whether this interface could be grown. Other faces, endings or oxygen contents can give very different values."], "caution": "Some of these results are doubtful; see the notes after them.", "substrate": {"formula": "Pd", "space_group": "Fm-3m", "lattice_lengths_A": [3.897, 3.897, 3.897], "face": "(100)", "cells_in_the_ending": 1, "outer_planes_before_relaxing": "Pd, Pd at 1.9 Å", "bare_work_function_eV": 5.17}, "film": {"formula": "Zr5Te6", "space_group": "P-3m1", "lattice_lengths_A": [11.77, 11.77, 7.124], "face": "(10-11)", "cells_in_the_ending": 1, "outer_planes_before_relaxing": "ZrTe₂, Te at 0.4 Å, Zr₂ at 1.4 Å, Te₅ at 1.9 Å (the cut goes through a plane of Zr₂Te₄, and leaves it partly filled, with ZrTe₂)", "on_the_relaxed_bare_face": "each element's outermost atom lies at a depth of 0.0 Å for Te and 0.8 Å for Zr", "note": "The lattice lengths are the unstrained crystal's, and the bare levels the strained film's.", "bare_work_function_eV": 4.07}, "fit": "1 cell of Zr₅Te₆(10-11) on 19 of Pd(100), with [1-210] along [03-5], in 144.3 Å² and 180 atoms; the film is strained by +2.4% and −3.8% in the plane and +1.1% along its normal", "values": {"work_of_separation_J_per_m2": 2.54, "shortest_distance_across_A": 2.46, "contact_potential_eV": -1.11}, "standard_errors": {}, "definitions": {"work_of_separation_J_per_m2": "The energy to part the interface into two relaxed slabs, with the film still strained.", "shortest_distance_across_A": "The shortest distance between an atom of the substrate and one of the film.", "contact_potential_eV": "The film's work function less the substrate's, on the bare faces that join."}, "search": ["the learned potential PET-MAD, with D3's dispersion, relaxed 32 placings, and has a work of separation of 2.67 J/m² for this one", "Zr₅Te₆ ends, before relaxing and in one cell of its face, in ZrTe₂, Te at 0.4 Å, Zr₂ at 1.4 Å, Te₅ at 1.9 Å (the cut goes through a plane of Zr₂Te₄, and leaves it partly filled, with ZrTe₂)"], "other_endings": [], "bonding": "shortest distance across 2.46 Å (Zr–Pd, the film's atom first); contacts within 1.17 times their covalent radii and 0.7 Å of both atoms' shortest: Zr–Pd 16.6 per nm² at 2.46–3.17 Å, Te–Pd 14.6 per nm² at 2.55–3.20 Å", "structure": {"cell_A": [[2.756, 11.023, 0.0], [-11.023, 8.267, 0.0], [0.0, 0.0, 35.84]], "symbols": "Pd Pd Pd Pd Pd Pd Pd Pd Pd Pd Pd Pd Pd Pd Pd Pd Pd Pd Pd Pd Pd Pd Pd Pd Pd Pd Pd Pd Pd Pd Pd Pd Pd Pd Pd Pd Pd Pd Pd Pd Pd Pd Pd Pd Pd Pd Pd Pd Pd Pd Pd Pd Pd Pd Pd Pd Pd Pd Pd Pd Pd Pd Pd Pd Pd Pd Pd Pd Pd Pd Pd Pd Pd Pd Pd Pd Pd Pd Pd Pd Pd Pd Pd Pd Pd Pd Pd Pd Pd Pd Pd Pd Pd Pd Pd Pd Pd Pd Pd Pd Pd Pd Pd Pd Pd Pd Pd Pd Pd Pd Pd Pd Pd Pd Te Te Zr Te Zr Zr Te Te Te Te Te Zr Zr Zr Te Zr Zr Zr Te Zr Zr Zr Te Te Te Te Te Zr Zr Te Te Te Zr Zr Te Te Te Zr Zr Te Te Te Te Te Zr Zr Zr Te Zr Zr Zr Te Zr Zr Zr Te Te Te Te Te Zr Zr Te Zr Te Te", "substrate_atoms": 114, "positions_from_the_learned_potential_A": [[-6.89, 9.65, 6.52], [-8.27, 8.27, 8.44], [-6.89, 9.65, 10.37], [-8.27, 8.28, 12.31], [-6.86, 9.65, 14.21], [-8.27, 8.35, 16.1], [-6.89, 12.4, 6.52], [-8.27, 11.02, 8.44], [-6.89, 12.4, 10.37], [-8.28, 11.02, 12.31], [-6.83, 12.39, 14.18], [-8.29, 11.0, 16.07], [-6.89, 15.16, 6.52], [-8.27, 13.78, 8.44], [-6.89, 15.16, 10.37], [-8.28, 13.77, 12.28], [-6.87, 15.14, 14.12], [-8.19, 13.87, 16.01], [-6.89, 17.91, 6.52], [-8.27, 16.53, 8.44], [-6.89, 17.91, 10.37], [-8.28, 16.56, 12.29], [-6.94, 17.94, 14.2], [-8.34, 16.53, 16.21], [-4.13, 6.89, 6.52], [-5.51, 5.51, 8.44], [-4.13, 6.89, 10.37], [-5.49, 5.48, 12.32], [-4.07, 6.83, 14.27], [-5.35, 5.25, 16.17], [-4.13, 9.65, 6.52], [-5.51, 8.27, 8.44], [-4.13, 9.65, 10.37], [-5.5, 8.23, 12.32], [-4.1, 9.68, 14.22], [-5.48, 8.33, 16.15], [-4.13, 12.4, 6.52], [-5.51, 11.02, 8.44], [-4.13, 12.4, 10.37], [-5.49, 11.01, 12.28], [-4.11, 12.4, 14.31], [-5.53, 11.02, 16.31], [-4.13, 15.16, 6.52], [-5.51, 13.78, 8.44], [-4.13, 15.16, 10.37], [-5.47, 13.77, 12.28], [-4.08, 15.06, 14.27], [-5.54, 13.77, 16.31], [-6.89, 6.89, 6.52], [-5.51, 16.53, 8.44], [-6.89, 6.89, 10.37], [-5.49, 16.54, 12.3], [-6.85, 6.84, 14.25], [-5.56, 16.4, 16.06], [-1.38, 4.13, 6.52], [-2.75, 2.76, 8.44], [-1.38, 4.13, 10.37], [-2.76, 2.74, 12.29], [-1.4, 4.15, 14.25], [-2.94, 2.7, 16.56], [-1.38, 6.89, 6.52], [-2.75, 5.51, 8.44], [-1.38, 6.89, 10.37], [-2.75, 5.51, 12.3], [-1.34, 6.88, 14.26], [-2.59, 5.38, 16.31], [-1.38, 9.65, 6.52], [-2.75, 8.27, 8.44], [-1.38, 9.65, 10.37], [-2.75, 8.27, 12.32], [-1.36, 9.67, 14.28], [-2.68, 8.31, 16.19], [-1.38, 12.4, 6.52], [-2.75, 11.02, 8.44], [-1.38, 12.4, 10.37], [-2.74, 11.04, 12.31], [-1.4, 12.41, 14.37], [-2.76, 11.01, 16.29], [-4.13, 4.13, 6.52], [-2.75, 13.78, 8.44], [-4.13, 4.13, 10.37], [-2.73, 13.75, 12.31], [-4.06, 4.03, 14.25], [-2.85, 13.67, 16.7], [-9.64, 9.65, 6.52], [-11.02, 8.27, 8.44], [-9.64, 9.65, 10.37], [2.72, 11.05, 12.31], [-9.76, 9.69, 14.23], [-0.16, 0.13, 16.23], [-9.64, 12.4, 6.52], [0.0, 2.76, 8.44], [-9.64, 12.4, 10.37], [-0.03, 2.77, 12.3], [-9.7, 12.43, 14.21], [-0.17, 2.91, 16.34], [1.38, 6.89, 6.52], [0.0, 5.51, 8.44], [1.38, 6.89, 10.37], [-0.0, 5.53, 12.29], [1.36, 6.96, 14.22], [0.11, 5.59, 16.31], [1.38, 9.65, 6.52], [0.0, 8.27, 8.44], [1.38, 9.65, 10.37], [-0.02, 8.29, 12.3], [1.32, 9.7, 14.28], [0.0, 8.29, 16.35], [-1.38, 1.38, 6.52], [0.0, 11.02, 8.44], [-1.38, 1.38, 10.37], [-0.02, 11.04, 12.32], [-1.49, 1.44, 14.31], [-0.12, 11.03, 16.43], [-4.18, 8.8, 29.32], [0.29, 3.3, 28.93], [-1.53, 8.14, 28.52], [1.11, 7.25, 28.93], [-8.71, 13.2, 27.72], [-9.32, 9.61, 27.52], [-6.02, 14.67, 27.5], [-7.63, 7.23, 27.44], [-6.79, 11.0, 27.41], [-2.22, 5.82, 27.17], [-0.45, 13.36, 27.16], [-3.99, 10.32, 26.79], [-3.42, 13.78, 26.7], [-4.78, 7.24, 26.92], [-1.01, 9.86, 26.5], [-0.57, 3.69, 25.97], [0.22, 7.07, 26.09], [1.4, 11.57, 25.94], [-8.36, 17.15, 25.56], [-6.05, 12.86, 25.22], [-6.97, 9.0, 25.21], [-5.56, 16.45, 25.1], [-9.91, 9.83, 24.84], [-9.09, 13.34, 24.97], [-5.35, 4.92, 25.05], [-3.3, 12.06, 24.52], [-4.13, 8.58, 24.54], [-3.5, 2.73, 24.29], [-2.69, 5.95, 24.29], [-0.51, 7.65, 23.29], [0.45, 11.25, 23.27], [-6.92, 11.01, 23.06], [-8.6, 15.55, 23.05], [-7.76, 18.61, 23.1], [-1.18, 3.87, 23.08], [-7.55, 7.22, 23.01], [-5.81, 14.6, 22.86], [-4.64, 12.2, 21.64], [-5.39, 8.91, 21.78], [-1.96, 13.69, 21.25], [-3.83, 6.32, 21.5], [-2.84, 10.08, 20.91], [-9.26, 13.53, 21.09], [-10.1, 9.79, 21.06], [0.2, 9.43, 21.09], [-1.98, 2.01, 20.84], [-1.02, 6.04, 20.94], [-8.09, 16.89, 20.64], [-7.66, 11.17, 20.48], [-6.65, 14.27, 19.95], [-8.46, 7.52, 20.35], [-4.26, 16.01, 19.95], [-1.76, 12.01, 18.66], [-3.98, 9.72, 18.14], [-4.22, 4.13, 18.63], [-6.55, 9.09, 19.08], [-4.7, 12.59, 18.56], [-1.28, 4.01, 18.74], [1.0, 11.13, 18.81], [-0.92, 8.01, 18.87], [-9.85, 9.86, 18.03], [1.57, 6.84, 18.13], [-6.92, 17.95, 17.8], [-6.84, 6.61, 17.66], [-8.33, 12.48, 18.13], [-3.95, 6.84, 17.99]], "relaxed_positions_A": [[-6.89, 9.65, 6.52], [-8.27, 8.27, 8.44], [-6.89, 9.65, 10.37], [-8.28, 8.28, 12.32], [-6.89, 9.64, 14.25], [-8.3, 8.34, 16.16], [-6.89, 12.4, 6.52], [-8.27, 11.02, 8.44], [-6.89, 12.4, 10.37], [-8.28, 11.02, 12.32], [-6.83, 12.38, 14.21], [-8.31, 11.01, 16.12], [-6.89, 15.16, 6.52], [-8.27, 13.78, 8.44], [-6.89, 15.16, 10.37], [-8.28, 13.77, 12.29], [-6.89, 15.13, 14.13], [-8.22, 13.87, 16.03], [-6.89, 17.91, 6.52], [-8.27, 16.53, 8.44], [-6.89, 17.91, 10.37], [-8.29, 16.56, 12.3], [-6.96, 17.95, 14.22], [-8.34, 16.55, 16.26], [-4.13, 6.89, 6.52], [-5.51, 5.51, 8.44], [-4.13, 6.89, 10.37], [-5.49, 5.47, 12.33], [-4.09, 6.85, 14.26], [-5.35, 5.28, 16.14], [-4.13, 9.65, 6.52], [-5.51, 8.27, 8.44], [-4.13, 9.65, 10.37], [-5.51, 8.23, 12.32], [-4.14, 9.66, 14.24], [-5.51, 8.29, 16.21], [-4.13, 12.4, 6.52], [-5.51, 11.02, 8.44], [-4.13, 12.4, 10.37], [-5.5, 11.01, 12.29], [-4.11, 12.39, 14.33], [-5.54, 11.01, 16.35], [-4.13, 15.16, 6.52], [-5.51, 13.78, 8.44], [-4.13, 15.16, 10.37], [-5.47, 13.77, 12.29], [-4.09, 15.06, 14.28], [-5.54, 13.76, 16.34], [-6.89, 6.89, 6.52], [-5.51, 16.53, 8.44], [-6.89, 6.89, 10.37], [-5.49, 16.54, 12.31], [-6.87, 6.85, 14.26], [-5.6, 16.4, 16.06], [-1.38, 4.13, 6.52], [-2.75, 2.76, 8.44], [-1.38, 4.13, 10.37], [-2.76, 2.74, 12.29], [-1.4, 4.15, 14.28], [-2.93, 2.73, 16.54], [-1.38, 6.89, 6.52], [-2.75, 5.51, 8.44], [-1.38, 6.89, 10.37], [-2.75, 5.51, 12.3], [-1.34, 6.89, 14.29], [-2.62, 5.42, 16.32], [-1.38, 9.65, 6.52], [-2.75, 8.27, 8.44], [-1.38, 9.65, 10.37], [-2.75, 8.27, 12.32], [-1.37, 9.66, 14.31], [-2.72, 8.31, 16.21], [-1.38, 12.4, 6.52], [-2.75, 11.02, 8.44], [-1.38, 12.4, 10.37], [-2.74, 11.03, 12.32], [-1.4, 12.4, 14.36], [-2.79, 11.02, 16.28], [-4.13, 4.13, 6.52], [-2.75, 13.78, 8.44], [-4.13, 4.13, 10.37], [-2.74, 13.75, 12.31], [-4.07, 4.02, 14.24], [-2.83, 13.69, 16.71], [-9.64, 9.65, 6.52], [-11.02, 8.27, 8.44], [-9.64, 9.65, 10.37], [2.71, 11.05, 12.31], [-9.75, 9.7, 14.25], [-0.16, 0.16, 16.25], [-9.64, 12.4, 6.52], [0.0, 2.76, 8.44], [-9.64, 12.4, 10.37], [-0.03, 2.78, 12.3], [-9.71, 12.44, 14.24], [-0.19, 2.91, 16.4], [1.38, 6.89, 6.52], [0.0, 5.51, 8.44], [1.38, 6.89, 10.37], [-0.0, 5.54, 12.3], [1.35, 6.97, 14.25], [0.09, 5.58, 16.35], [1.38, 9.65, 6.52], [0.0, 8.27, 8.44], [1.38, 9.65, 10.37], [-0.02, 8.3, 12.3], [1.3, 9.7, 14.31], [-0.02, 8.29, 16.4], [-1.38, 1.38, 6.52], [0.0, 11.02, 8.44], [-1.38, 1.38, 10.37], [-0.02, 11.04, 12.33], [-1.48, 1.45, 14.33], [-0.15, 11.04, 16.47], [-4.11, 8.82, 29.4], [0.36, 3.32, 29.01], [-1.47, 8.16, 28.6], [1.18, 7.27, 29.01], [-8.64, 13.22, 27.79], [-9.25, 9.63, 27.6], [-5.96, 14.69, 27.58], [-7.57, 7.24, 27.52], [-6.73, 11.02, 27.49], [-2.15, 5.84, 27.24], [-0.39, 13.38, 27.24], [-3.92, 10.34, 26.87], [-3.36, 13.8, 26.78], [-4.72, 7.26, 26.99], [-0.94, 9.88, 26.58], [-0.51, 3.71, 26.05], [0.29, 7.09, 26.17], [1.46, 11.59, 26.02], [-8.3, 17.17, 25.64], [-5.99, 12.88, 25.3], [-6.9, 9.02, 25.28], [-5.49, 16.47, 25.17], [-9.84, 9.85, 24.92], [-9.03, 13.35, 25.05], [-5.28, 4.94, 25.13], [-3.24, 12.08, 24.6], [-4.06, 8.6, 24.62], [-3.43, 2.75, 24.37], [-2.63, 5.97, 24.37], [-0.44, 7.67, 23.36], [0.51, 11.27, 23.34], [-6.86, 11.03, 23.14], [-8.53, 15.57, 23.13], [-7.7, 18.63, 23.18], [-1.11, 3.89, 23.16], [-7.49, 7.24, 23.08], [-5.76, 14.63, 22.98], [-4.61, 12.23, 21.69], [-5.36, 8.96, 21.81], [-1.84, 13.67, 21.18], [-3.79, 6.38, 21.63], [-2.79, 10.09, 20.93], [-9.2, 13.52, 21.18], [-9.95, 9.81, 21.14], [0.25, 9.45, 21.16], [-1.83, 2.0, 20.96], [-0.98, 6.02, 21.05], [-8.07, 16.88, 20.72], [-7.48, 11.22, 20.53], [-6.58, 14.29, 20.07], [-8.44, 7.47, 20.42], [-4.18, 16.01, 20.07], [-1.78, 12.0, 18.63], [-3.97, 9.75, 18.17], [-4.14, 4.13, 18.57], [-6.56, 9.05, 19.07], [-4.69, 12.64, 18.59], [-1.21, 3.99, 18.8], [0.98, 11.16, 18.87], [-0.88, 7.95, 18.97], [-9.83, 9.91, 18.09], [1.63, 6.85, 18.17], [-6.95, 17.99, 17.88], [-6.88, 6.48, 17.69], [-8.28, 12.5, 18.18], [-3.96, 6.86, 18.04]], "largest_force_eV_per_A": 0.043}, "notes_on_the_results": {"warnings": ["The joined cell has rearranged, moving an atom of Zr in Zr₅Te₆ by 2.4 Å, and another search could end elsewhere.", "In the joined cell, through much of the slab of Zr₅Te₆, some distances between neighbours have changed by about 0.3 Å beyond any strain, so it may no longer have the structure that is named."]}, "run_times": ["structure search with the learned potential PET-MAD and D3 (180 atoms): 515 s on 16 vCPUs (AMD EPYC).", "r²SCAN+rVV10 relaxation of a slab in our DFT code, 3 runs (66 to 180 atoms): 181 to 1,198 s each on 16 vCPUs (Intel Xeon).", "r²SCAN+rVV10 single point of a slab in our DFT code (180 atoms): 707 s on 60 vCPUs (Intel Xeon).", "r²SCAN+rVV10 single point of a slab in our DFT code, 2 runs (66 to 114 atoms): 201 to 323 s each on 16 vCPUs (Intel Xeon)."]}